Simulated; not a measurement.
{"formula": "PbNb5Se8", "space_group": "C2/m", "property": "band gap", "method": {"name": "HSE06, without phonons or spin–orbit coupling", "program": "dft", "known_error": "In our tests HSE06 left no gap in two magnets that are measured to have one of about 1 eV or more."}, "notes": ["The calculation keeps the crystal's symmetry, so it could miss a gap that needs orbitals or charges to order, or atoms to pair.", "An atomic sphere holds only a third to three quarters of a 4d or 5d ion's spin."], "caution": "The crystal's structure or ground state is in some doubt; see the notes after the results.", "values": {"band_gap_eV": 0.0, "sizes_of_the_largest_moments_within_atomic_spheres_μB": {"Nb": 0.13}}, "structure": {"cell": {"a": 18.684, "b": 3.468, "c": 9.39, "beta": 103.35}, "sites": [["Pb", "2a", 0, 0, 0], ["Nb", "2d", 0, 0.5, 0.5], ["Nb", "4i", 0.1404, 0, 0.5016], ["Nb", "4i", 0.2128, 0, 0.8727], ["Se", "4i", 0.0692, 0, 0.698], ["Se", "4i", 0.2599, 0, 0.34], ["Se", "4i", 0.3492, 0, 0.9921], ["Se", "4i", 0.4147, 0, 0.6898]], "relaxed_in": "r²SCAN", "starting_structure": "a calculated one from the Materials Project"}, "ground_state": {"method": "r²SCAN", "program": "dft", "energy_above_hull_meV_per_atom": 87, "band_gap_eV": 0.0, "band_gap_with_spin_orbit_eV": 0.0, "magnetic_order": "ferromagnetic", "kind_of_order_is_decided_in_this_method": false}, "notes_on_the_results": {"notes": ["Neither spin has a gap at the Fermi level in HSE06.", "The remaining notes are on the crystal's structure and ground state.", "The magnetic order is undecided, since the lowest states are too close to rank with confidence. DFT often gives a metal weak moments that the real one lacks, so this one's may not be real."]}, "run_times": {"this_property": ["HSE06 single point with band energies (14 atoms, 60 k-points, bands at 12 k-points, spin-polarised): 25 min on 16 vCPUs (AMD EPYC).", "PBEsol+U single point, 8 runs (14 atoms, 10 k-points, spin-polarised): 6 to 26 s each on 4 vCPUs, summing to 1.8 min.", "PBEsol+U search for the lowest filling of the orbitals (14 atoms, 10 k-points, spin-polarised, light settings): 8.7 min on 4 vCPUs (Intel Xeon 6975P-C).", "HSE06 single point with band energies, with its SCF unconverged, 2 runs (14 atoms, 60 k-points, bands at 12 k-points, spin-polarised): 75 s to 3.9 min each on 32 vCPUs (AMD EPYC).", "Together these used 10 vCPU-hours."]}}